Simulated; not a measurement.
{"formula": "Co4Ni15Zn", "space_group": "P4/mmm", "property": "relaxed structure and formation energy", "method": {"name": "r²SCAN", "program": "dft", "known_error": "On magnetic metals in our tests, it missed measured formation enthalpies by 0.08 eV per atom and volumes by 2% on average. Its competing phases and elements may have used any of our builds. Put on one zero, their energies agreed within 0.13 meV per atom in nine of ten, but about one magnetic run in fifty ended in another state."}, "notes": ["A learned potential took the relaxation's first steps, and DFT finished it. No distortion of lower symmetry was looked for, except any that an order of spins or orbitals brings, so the crystal may be unstable against one.", "The hull is built from a list of measured and predicted phases of these elements, in the same method. Most of those were relaxed by a learned potential and then loosely by DFT, which in a few left the potential's cell as it was.", "In our tests the cohesive energies of 22 transition metals missed by 0.4 eV per atom on average, and a compound carries its elements' errors in proportion.", "The states at the Fermi level are averaged over about 0.1 eV.", "A label such as Co1 counts that element's sites, in the structure's order.", "The formation energy is relative to ferromagnetic fcc Co (lower in r²SCAN than its usual form), ferromagnetic fcc Ni and hcp Zn.", "Our list of phases has no other structure of this formula, so none was compared.", "r²SCAN puts the magnetic metals Cr, Fe and Co too low in energy beside many of their compounds, so one that has been made can seem unstable, most of all where that element is among its competing phases. In our tests, the formation energies of CoSb, Co₂P, Zr₂Co, HfCo₂, FeGe, FeSi and Cr₃Si lay about 0.1 to 0.2 eV per atom above measured ones, but those of Pt's alloys with Cr or Fe (CrPt₃, FePt, FePt₃ and Fe₃Pt) lay about as far below.", "r²SCAN can give a metal moments that are too large, or that the real one lacks, and can choose the wrong order."], "values": {"formation_energy_eV_per_atom": -0.017, "energy_above_hull_meV_per_atom": 19, "cohesive_energy_eV_per_atom": 4.53, "band_gap_eV": 0.0, "states_at_fermi_level_per_eV_per_atom": 0.91, "unenhanced_sommerfeld_coefficient_mJ_per_K2_per_mol_of_atoms": 2.14, "density_g_per_cm3": 9.17, "volume_Å3_per_atom": 10.69, "magnetic_order": "ferromagnetic", "kind_of_order_is_decided_in_this_method": true, "net_moment_μB_per_formula_unit": 18.04, "dimensions_of_bonding": 3, "is_polar": false, "nearest_neighbours_Å": {"Co–Ni": 2.44, "Ni–Zn": 2.47}, "neighbours": {"Co1 and Co2": "12 Ni at 2.44 to 2.49 Å [cuboctahedron]", "Ni1": "4 Zn at 2.47 Å and 8 Ni at 2.51 Å [cuboctahedron]", "Ni2, Ni3, Ni4 and Ni6": "4 Co at 2.46 to 2.49 Å and 8 Ni at 2.46 to 2.48 Å [cuboctahedron]", "Ni5": "2 Co at 2.44 Å, 8 Ni (2 at 2.46, 4 at 2.47 and 2 at 2.51 Å) and 2 Zn at 2.51 Å [cuboctahedron]", "Zn": "12 Ni (4 at 2.47 and 8 at 2.51 Å) [cuboctahedron]"}, "shortest_distances_of_other_pairs_Å": {"Co–Co": 3.48, "Zn–Zn": 3.49, "Co–Zn": 3.52}, "lowest_mixture_of_other_formulas": [{"formula": "CoNi8", "space_group": "I4/mmm", "share_of_atoms": 0.643, "formation_energy_eV_per_atom": -0.007, "structure_is_from": "Alexandria"}, {"formula": "CoNi", "space_group": "Pmma", "share_of_atoms": 0.257, "formation_energy_eV_per_atom": -0.024, "structure_is_from": "our own calculations"}, {"formula": "NiZn", "space_group": "P4/mmm", "share_of_atoms": 0.1, "formation_energy_eV_per_atom": -0.254, "structure_is_from": "the Materials Project"}], "energy_above_that_mixture_meV_per_atom": 19}, "structure": {"cell": {"a": 3.49, "c": 17.563}, "sites": [["Co", "2g", 0, 0, 0.2002], ["Co", "2g", 0, 0, 0.401], ["Ni", "1c", 0.5, 0.5, 0], ["Ni", "2e", 0, 0.5, 0.5], ["Ni", "2h", 0.5, 0.5, 0.2016], ["Ni", "2h", 0.5, 0.5, 0.4], ["Ni", "4i", 0, 0.5, 0.1027], ["Ni", "4i", 0, 0.5, 0.3011], ["Zn", "1a", 0, 0, 0]], "relaxed_in": "r²SCAN", "before_relaxation": {"source": "a calculated one from the Alexandria database", "space_group": "P4/mmm", "cell": {"a": 3.53, "c": 17.559}, "sites": [["Co", "2g", 0, 0, 0.201], ["Co", "2g", 0, 0, 0.4008], ["Ni", "1c", 0.5, 0.5, 0], ["Ni", "2e", 0, 0.5, 0.5], ["Ni", "2h", 0.5, 0.5, 0.2024], ["Ni", "2h", 0.5, 0.5, 0.4006], ["Ni", "4i", 0, 0.5, 0.1039], ["Ni", "4i", 0, 0.5, 0.3015], ["Zn", "1a", 0, 0, 0]]}}, "notes_on_the_results": {"notes": ["The relaxed crystal is itself among the listed phases, one from Alexandria."]}, "run_times": {"relaxation_and_ground_state": ["The learned potential PET-OMat, first guess at the structure, which DFT may not use (20 atoms): 9 s on 4 vCPUs (AMD EPYC).", "r²SCAN single point, 40 runs: from 26 s (20 atoms, 144 k-points, spin-polarised, light settings) to 9.5 min (40 atoms, 512 k-points, spin-polarised) on 4 vCPUs, summing to 59 min.", "r²SCAN single point, 18 runs (spin-polarised): from 10 s (20 atoms, 196 k-points, light settings) to 1.8 min (40 atoms, 98 k-points, light settings) on 16 vCPUs, summing to 14 min.", "r²SCAN relaxation (20 atoms, 256 k-points, spin-polarised, 5 steps): 2.0 min on 4 vCPUs (Intel Xeon Platinum 8488C).", "r²SCAN relaxation, 3 runs (40 atoms, spin-polarised, 4 steps): from 8 s (128 k-points) to 13 s (512 k-points) on one H100 GPU, summing to 29 s.", "r²SCAN relaxation (20 atoms, 256 k-points, spin-polarised, 2 steps): 19 s on 16 vCPUs (AMD EPYC).", "r²SCAN single point (40 atoms, 81 k-points, spin-polarised, light settings): 2.8 min on 16 vCPUs (AMD EPYC).", "r²SCAN single point with band energies (20 atoms, 1,024 k-points, bands at 130 k-points, spin-polarised): 6 s on one H100 GPU.", "Together these used 8.7 vCPU-hours and 35 s of an H100."]}}